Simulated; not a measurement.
{"formula": "Cu2CdGeSe4", "space_group": "I-42m", "property": "point defect", "of": {"defect": "Cu vacancy"}, "method": {"name": "r²SCAN supercell at one k-point, searched from several starting structures in PBEsol, corrected for its size, and set against HSE06's band edges", "program": "VASP 6.6.1, with our DFT code for the band edges and the permittivity, and pydefect 0.10.1 for the correction", "known_error": "This sort of defect wasn't checked systematically, but donors' levels deeper than 0.1 eV were 0.4 eV from measured ones on average, and anion vacancies' 0.6 eV; formation energies were 0.5 eV off for Schottky and Frenkel pairs, nearly all in halides, and a like calculation of neutral oxygen vacancies was 0.8 eV off."}, "notes": ["The remaining notes are on the crystal's structure and ground state.", "r²SCAN puts Cu's and Ag's filled d levels too high, so such a compound's gap is typically 0.6 to 1.1 eV too narrow, and can close."], "caution": "Some of these results are doubtful; see the notes after them.", "values": {"host_band_gap_eV": 0.85, "stable_charges": [0, -1], "transition_levels": [{"charges": "0/-1", "above_valence_band_eV": 0.05, "below_conduction_band_eV": 0.8, "kind": "shallow acceptor"}], "formation_energy_with_fermi_level_at_valence_band_top_eV": {"0": 0.64, "-1": 0.69}, "formation_energy_with_fermi_level_in_mid_gap_eV": 0.27, "growth_for_these_energies": {"favours_the_defect": "most", "chemical_potentials_from_elements_at_0_K_eV": {"Cu": -0.2}, "in_equilibrium_with": ["elemental Ge", "solid GeSe₂ from the Materials Project", "solid Cu₅Ge₂Se₇ (structure by analogy)"]}}, "structure": {"cell": {"a": 5.773, "c": 11.081}, "sites": [["Cu", "4d", 0, 0.5, 0.25], ["Cd", "2a", 0, 0, 0], ["Ge", "2b", 0, 0, 0.5], ["Se", "8i", 0.2307, 0.2307, 0.3648]], "relaxed_in": "r²SCAN", "starting_structure": "a calculated one from the Materials Project"}, "ground_state": {"method": "r²SCAN", "program": "our DFT code", "energy_above_hull_meV_per_atom": 3, "magnetic_order": "none"}, "notes_on_the_results": {"notes": ["Charges from +1 to −1 were calculated, in a supercell of 48 atoms whose images lie 10.7 Å apart. There, at one mean-value k-point, away from Γ, VASP relaxed six defect structures with PBEsol, and then, with r²SCAN, the best at each charge that the defect held. A relaxation stops, often at its first step in the second functional, once it is predicted to gain under 4 meV more in the first or 8 meV in the second, and that gain is counted. One that runs out of steps may have up to 50 meV left. The size correction (after Kumagai and Oba) uses a static permittivity of 13.2 to 13.5 by axis, from our DFT code's perturbation theory with r²SCAN. That functional gives this crystal a direct gap of only 0.16 eV, so the permittivity is a rough one, from a coarse k-mesh that avoids the points of high symmetry.", "Aligned by the mean electrostatic potential, HSE06's valence-band top lies 0.52 eV below r²SCAN's, and its conduction-band bottom 0.16 eV above r²SCAN's, whose gap is 0.16 eV with the supercell's settings. Unless it is said below, a deep level stays put while those edges move, so its depth changes by that edge's shift.", "The level (0/−1) is shallow: no deeper state of its hole was found by a search that began in PBEsol, and a hydrogen-like model with a calculated band mass of 0.65 free-electron masses binds it by roughly 0.05 eV.", "At a charge of −1, its 4 nearest Se (at first 2.41 Å away) move about 0.1 Å inwards.", "These energies put the crystal 3 meV per atom above its competing phases of other formulas, which is within the functional's error, so it is taken as level with them, which narrows the chemical potentials' range or fixes them.", "With the Fermi level less than 0.15 eV below the conduction-band bottom its energy is below zero, so it would form until it had pushed the Fermi level back.", "The remaining notes are on the crystal's structure and ground state.", "An estimate puts this formula's other structure higher. It rests on a stored DFT result in our DFT code's r²SCAN+rVV10, shifted by a fit to the scale of our DFT code's r²SCAN. Only the shift depends on a structure that a learned potential relaxed."]}, "run_times": {"this_property": ["Our DFT code, r²SCAN single point (8 atoms, 75 k-points): 8 s on 4 vCPUs (AMD EPYC).", "Our DFT code, HSE06 single point with band energies, 2 runs (8 atoms, 75 k-points): 41 s (bands at 1 k-point) and 57 s (bands at 3 k-points) on 16 vCPUs (AMD EPYC).", "Our DFT code, HSE06 single point (8 atoms, 75 k-points): 34 s on 16 vCPUs (AMD EPYC).", "Our DFT code, r²SCAN single point with band energies (8 atoms, 5×5×5 k-mesh, bands at 4 k-points): 15 s on 4 vCPUs (AMD EPYC).", "Our DFT code, r²SCAN DFPT permittivity and Born charges with their ground state (8 atoms, 75 k-points): 18 min on 4 vCPUs (AMD EPYC).", "Our DFT code, r²SCAN DFPT Γ-point phonons with their ground state (8 atoms, 75 k-points): 13 min on 16 vCPUs (AMD EPYC).", "pydefect, finite-size charge corrections, 5 runs: 2 to 3 s each on 4 vCPUs (AMD EPYC), summing to 11 s.", "Its runs, timed or not, include those on the perfect crystal, and any on an element, but not those behind its hull of competing phases."]}}